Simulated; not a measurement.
{"formula": "Ag2Ni3(HPO4)(PO4)2", "space_group": "Ima2", "property": "band gap and magnetic moments under pressure", "method": {"name": "r²SCAN+U (U = 2.4 eV on Ni), from cells of slightly less and more volume with the shape and atoms relaxed, at 0 K", "program": "dft", "known_error": "In our tests of r²SCAN on nine mostly stiff crystals without moments, the gap's dE/d ln V was on average 1.0 eV from the measured one and its dE/dP 7 meV per GPa, though a soft crystal's error per GPa can be many times that, and those tests say nothing of a magnet's slopes."}, "notes": ["The remaining notes are on the crystal's structure and ground state.", "In our tests on oxides of divalent Mn or Ni, the gap in r²SCAN with a U was mostly too narrow, by up to 1.8 eV.", "r²SCAN+U can choose the wrong magnetic order, or give one to a crystal that really has none."], "caution": "Some of these results are doubtful; see the notes after them.", "values": {"gap_slope_with_pressure_meV_per_GPa": null, "gap_slope_with_log_volume_eV": null, "least_direct_gap_slope_with_log_volume_eV": null, "log_moment_slope_with_log_volume": null, "hydrostatic_bulk_modulus_GPa": null}, "structure": {"cell": {"a": 13.283, "b": 6.511, "c": 10.575}, "sites": [["Ag", "4a", 0, 0, 0], ["Ag", "4b", 0.25, 0.0903, 0.0019], ["Ni", "4a", 0, 0, 0.4997], ["Ni", "8c", 0.1282, 0.7471, 0.7566], ["H", "4b", 0.25, 0.5406, 0.1878], ["P", "4b", 0.25, 0.5626, 0.9902], ["P", "8c", 0.0741, 0.2472, 0.2482], ["O", "4b", 0.25, 0.6694, 0.1352], ["O", "4b", 0.25, 0.7404, 0.8942], ["O", "8c", 0.0025, 0.7129, 0.8608], ["O", "8c", 0.005, 0.713, 0.1395], ["O", "8c", 0.1361, 0.0584, 0.2136], ["O", "8c", 0.1383, 0.0654, 0.78], ["O", "8c", 0.1548, 0.0617, 0.4907]], "relaxed_in": "r²SCAN+U (U = 2.4 eV on Ni)", "starting_structure": "a calculated one from the Open Quantum Materials Database"}, "ground_state": {"method": "r²SCAN+U", "program": "dft", "energy_above_hull_meV_per_atom": 42, "band_gap_eV": 2.37, "magnetic_order": "antiferromagnetic", "kind_of_order_is_decided_in_this_method": false}, "notes_on_the_results": {"notes": ["Under pressure the structure rearranges, with atoms moving by up to 0.15 Å, so the numbers that follow may be far off, and don't count as results. With 2% less and more volume (steps of 0.02 in ln V), and the shape and atoms relaxed, in the same magnetic order, the pressure changes by +2.28 and −1.84 GPa, which is a bulk modulus of 103 GPa. Each 1% of volume changes a by 0.43%, b by 0.23% and c by 0.33%. The r²SCAN+U gap changes by +36 meV when squeezed and by −21 meV when stretched. Those make no single slope. The squeezed side alone gives a dE/d ln V of −1.81 eV and the stretched side −1.07, and neither counts as a result. The least direct gap changes by +37 meV when squeezed and by −22 meV when stretched. Those make no single slope. The squeezed side alone gives a dE/d ln V of −1.85 eV and the stretched side −1.10, and neither counts as a result. The integral of the spin density's size, which is 0.29 μB per atom, changes by −0.02% when squeezed and by +0.02% when stretched, so d ln m/d ln V is 0.01.", "Its elastic constants didn't settle whether the structure is mechanically stable, and these results are for it with its symmetry kept.", "The remaining notes are on the crystal's structure and ground state.", "The magnetic order is undecided, since the lowest states are too close to rank with confidence."]}, "run_times": {"this_property": ["r²SCAN+U relaxation in a fixed cell, 6 runs (42 atoms, 96 k-points, spin-polarised): from 5.1 min (5 steps) to 12 min (8 steps) on 16 vCPUs (Intel Xeon), summing to 52 min.", "r²SCAN+U single point with band energies, 3 runs (42 atoms, 96 k-points, bands at 50 k-points, spin-polarised): 75 s to 2.7 min each on 16 vCPUs, summing to 5.3 min.", "Together these used 15 vCPU-hours."]}}